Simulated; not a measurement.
{"formula": "Na3AlCr2S6", "space_group": "C2/m", "property": "effective masses", "method": {"name": "r²SCAN without spin–orbit coupling or phonons, as the bare bands' conductivity masses, averaged over each edge's carriers at 300 K", "program": "The DFT code and BoltzTraP2 26.3.1", "known_error": "We have no test on magnets or on bands as narrow as its holes', whose masses depend strongly on the functional, and whose real carriers often hop as small polarons."}, "notes": ["A carrier's mass is the harmonic mean over directions.", "The distance to the next band is the least at one k-point, among the states within 0.1 eV of the edge.", "A density-of-states mass is that of one band with both spins which would hold as many carriers.", "The moments are held in their order, which a real crystal may have lost at 300 K. Another order, even of nearly the same energy, can halve or double a heavy mass.", "Coordinates of k are in the reciprocal axes of the conventional cell.", "The remaining notes are on the crystal's structure and ground state.", "r²SCAN can choose the wrong magnetic order, or give one to a crystal that really has none."], "caution": "The crystal's structure or ground state is in some doubt; see the notes after the results.", "values": {"electron_mass_mₑ": 1.5, "electron_masses_by_direction_mₑ": {"at 18° from a": 1.2, "along b": 1.3, "at 18° from the normal to the ab plane": 2.6}, "electron_density_of_states_mass_mₑ": 2.7, "effective_density_of_conduction_states_at_300_K_per_cm3": 1.1e+20, "conduction_bottom_at": "near k = (0.2, 0.47, 0.18)", "distance_to_the_next_conduction_band_of_its_spin_eV": 0.12, "distance_to_the_conduction_bottom_of_the_other_spin_eV": 0.23, "hole_mass_mₑ": 3.1, "hole_masses_by_direction_mₑ": {"along b": 2.3, "along a": 2.3, "normal to the ab plane": 12}, "hole_density_of_states_mass_mₑ": 3.8, "effective_density_of_valence_states_at_300_K_per_cm3": 1.9e+20, "valence_top_at": "Γ", "distance_to_the_next_valence_band_of_its_spin_eV": 0.0, "distance_to_the_valence_top_of_the_other_spin_eV": 0.08}, "structure": {"cell": {"a": 6.179, "b": 10.702, "c": 6.798, "beta": 107.63}, "sites": [["Na", "2a", 0, 0, 0], ["Na", "4g", 0, 0.3322, 0], ["Al", "2d", 0, 0.5, 0.5], ["Cr", "4h", 0, 0.1666, 0.5], ["S", "4i", 0.2346, 0, 0.7012], ["S", "8j", 0.2332, 0.3337, 0.7009]], "relaxed_in": "r²SCAN", "starting_structure": "a calculated one from the Alexandria database"}, "ground_state": {"method": "r²SCAN", "program": "dft", "energy_above_hull_meV_per_atom": 10, "magnetic_order": "ferromagnetic", "kind_of_order_is_decided_in_this_method": false}, "notes_on_the_results": {"notes": ["Two bands of one spin meet at the valence top, to within 5 meV.", "The remaining notes are on the crystal's structure and ground state.", "The magnetic order is undecided, since the lowest states are too close to rank with confidence.", "The gap depends on the order: in r²SCAN and on the same k-points, another state, with opposed spins and no net moment, has a gap that is 0.09 eV wider.", "Without a U, the gap in r²SCAN of a compound with moments on an open d shell can be several times too narrow."]}, "run_times": {"this_property": ["r²SCAN single point with band energies, 6 runs (12 atoms, 192 k-points, spin-polarised): from 14 s (bands at 1 k-point) to 35 s (bands at 320 k-points) on 16 vCPUs (Intel Xeon), summing to 3.0 min.", "BoltzTraP2, band interpolation and Boltzmann transport (12 atoms, 11 bands, 599 irreducible k-points): 10 s on 4 vCPUs (AMD EPYC).", "Together these used 48 vCPU-minutes."]}}